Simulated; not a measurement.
{"formula": "KH3Cl4", "space_group": "R-3c", "property": "band gap", "method": {"name": "HSE06, without phonons or spin–orbit coupling, but for the values that name the coupling", "program": "dft"}, "notes": ["Coordinates of k are in the reciprocal axes of the conventional cell."], "values": {"band_gap_eV": 7.07, "gap_type": "indirect, but nearly direct", "valence_top_at": "zone-boundary point k = (0, 0.5, 1)", "conduction_bottom_at": "Γ", "least_direct_gap_eV": 7.09, "least_direct_gap_at": "Γ", "band_gap_with_spin_orbit_eV": 7.06}, "structure": {"cell": {"a": 9.597, "c": 12.838}, "sites": [["K", "6b", 0, 0, 0], ["H", "18e", 0.2056, 0, 0.25], ["Cl", "6a", 0, 0, 0.25], ["Cl", "18e", 0.3453, 0, 0.25]], "relaxed_in": "r²SCAN", "starting_structure": "a guess, made by putting other elements into another crystal's structure, and relaxing or resizing it with learned potentials"}, "ground_state": {"method": "r²SCAN", "program": "dft", "energy_above_hull_meV_per_atom": 0, "band_gap_eV": 6.39, "magnetic_order": "none"}, "notes_on_the_results": {"notes": ["The gap with spin–orbit coupling is HSE06's, less the 0.01 eV that the coupling takes from the gap in r²SCAN on this structure.", "The remaining notes are on the crystal's structure and ground state.", "The crystal's relaxation began in space group R3c with 16 atoms in the primitive cell, and ended within 0.03 Å of the higher symmetry of space group R-3c."], "on_the_method": {"known_error": "In our tests on 19 halides to which it gave over 6 eV, HSE06 was 2 eV narrower than the measured gap on average."}}, "run_times": {"this_property": ["HSE06 single point with band energies (16 atoms, 3×3×3 k-mesh, bands at 5 k-points): 29 s on 16 vCPUs (AMD EPYC).", "r²SCAN+SOC single point with band energies (16 atoms, 32 k-points, with a search for the band edges over many further k-points): 12 s on 16 vCPUs (Intel Xeon).", "Together these used 11 vCPU-minutes.", "Of these, the runs added for a study of the band edges with spin–orbit coupling (methods run: r²SCAN+SOC) used 3.2 vCPU-minutes.", "A calculation may also rest on runs that weren't added for it."]}}